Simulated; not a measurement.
{"formula": "K3Tl2AgI6", "space_group": "C2/m", "property": "orbital make-up of the electronic states", "method": {"name": "r²SCAN+rVV10, with Löwdin's projections of the states", "program": "our DFT code", "known_error": "In our tests on 61 crystals, our DFT code and VASP agreed within 0.05 eV on a centre and 1 point on a share nine times in ten, but another choice of orbitals often changes a share by 10 to 60% of itself, and typically moves a centre by 0.1 eV, or by 0.3 for an early metal's d and 0.7 for a metal's p."}, "notes": ["Our DFT code projects the states on free atoms' orbitals, made orthogonal by Löwdin's method, and our own script averages over energy, so counts and shares are approximate.", "A shell's centre is the mean energy of the middle 80% of its filled states, over all its element's atoms, and its marks are the means around their 10% and 90% points. Its count includes its share of the bonds, so a formally empty shell has one too.", "Energies are from the valence-band top, and states are counted down to −12 eV, or −17 for K 3p, Tl 6s, Tl 6p and I 5p. A shell may have gaps between its marks, so its centre is a mean and needn't be a level. Weight in a distant band can pull a mark far out, and the centre too.", "The shares of the highest filled and the lowest empty state are means over any states that are degenerate with them. Those within 0.3 eV can differ, since a flatter band nearby can outweigh that state.", "These states are calculated without spin–orbit coupling, which would split I 5p and Tl 6p.", "The remaining notes are on the crystal's structure and ground state.", "r²SCAN+rVV10 puts Cu's and Ag's filled d levels too high, so such a compound's gap is typically 1 to 2 eV too narrow, and can close.", "With spin–orbit coupling a gap in r²SCAN+rVV10 is usually too narrow, so it needn't be nearer the real one than the gap without."], "caution": "Some of these results are doubtful; see the notes after them.", "values": {"filled_shells": {"K 3p": {"electrons_per_atom": 6.0, "centre_eV": -13.0, "lower_mark_eV": -13.1, "upper_mark_eV": -12.9}, "Tl 6s": {"electrons_per_atom": 2.0, "centre_eV": -3.72, "lower_mark_eV": -4.6, "upper_mark_eV": -0.2}, "Tl 6p": {"electrons_per_atom": 1.0, "centre_eV": null, "lower_mark_eV": null, "upper_mark_eV": -1.2}, "Ag 4d": {"electrons_per_atom": 10.0, "centre_eV": -2.23, "lower_mark_eV": -2.7, "upper_mark_eV": -0.7}, "I 5p": {"electrons_per_atom": 5.5, "centre_eV": -1.32, "lower_mark_eV": -2.7, "upper_mark_eV": -0.3}}, "shares_within_0.3_eV_of_the_valence_band_top_percent": {"I 5p": 73, "Ag 4d": 13, "Tl 6s": 12, "the rest": 2}, "shares_within_0.3_eV_of_the_conduction_band_bottom_percent": {"Tl 6p": 31, "I 5p": 10, "Tl 6s": 1, "the rest": 58}, "shares_of_the_highest_filled_state_percent": {"I 5p": 75, "Tl 6s": 23, "Tl 6p": 1, "the rest": 1}, "shares_of_the_lowest_empty_state_percent": {"Tl 6p": 51, "I 5p": 6, "Tl 6s": 1, "the rest": 42}}, "structure": {"cell": {"a": 8.438, "b": 14.569, "c": 8.278, "beta": 109.93}, "sites": [["K", "2a", 0, 0, 0], ["K", "4g", 0, 0.3232, 0], ["Tl", "4h", 0, 0.1629, 0.5], ["Ag", "2d", 0, 0.5, 0.5], ["I", "4i", 0.2769, 0, 0.7386], ["I", "8j", 0.2296, 0.3465, 0.7324]], "relaxed_in": "r²SCAN+rVV10", "starting_structure": "a calculated one from the Alexandria database"}, "ground_state": {"method": "r²SCAN+rVV10", "program": "our DFT code", "energy_above_hull_meV_per_atom": 51, "magnetic_order": "none"}, "notes_on_the_results": {"notes": ["Part of Tl 6p lies far down, among the s bands, which pull its lower mark down to −11.5 eV, and can pull its centre too, which comes out at −3.20 eV, so neither is given as a value.", "The highest energy at which K 3p holds most of the states is −12.91 eV, and the next band begins 1.10 eV above that.", "The rest of the states lies in shells that aren't named, such as most elements' outer s, or in no orbital, as between the atoms. At the conduction-band bottom it is so large that the named shells are a poor description. Most metals' empty p shells aren't projected on, so their neighbours' counts and shares take in part of that weight."]}, "run_times": {"this_property": ["Our DFT code, r²SCAN+rVV10 single point with density of states (12 atoms, 4×4×4 k-mesh, 448-point k-mesh for the density of states): 65 s on 16 vCPUs (Intel Xeon)."]}}